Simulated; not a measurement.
{"material": "amorphous SiO₂/largely crystalline HfO₂ with an oxide layer of 50% Ba and 50% Nb", "family": "dipole layers between amorphous silica and largely crystalline hafnia", "design": {"dopant": "Ba", "codopant": "Nb", "share": 50}, "added_cations_1e14_per_cm2": {"Ba": 3.63, "Nb": 3.63}, "method": "Learned potentials made this structure. NEP89 quenched the two films, and PET-MAD relaxed them, and then, with every mass set to 25 u, melted the middle of the stack at 5000 K, held it at 3200 K for 4.5 ps, cooled it to 1400 K in 9 ps and then to 100 K, and relaxed it. r²SCAN at 500 eV (PAW, Γ point, dipole correction) then relaxed it for up to 12 steps, towards 0.12 eV/Å. Atoms tagged 0 stayed where the potentials put them, and those tagged 2 moved as one body. The undoped stacks' and crystalline oxides' values were calculated beforehand in the DFT code, with the same PAW files. A threshold shift is the vacuum step of a blank, which is the same stack with a layer of HfO₂, less this stack's.", "check_against_measurements": "This method missed its check: for six elements, differences between mean shifts were 0.32 V off, where 0.25 was allowed and predicting no change gives 0.44. That supports a large change's direction, and not its size. The other quantities are unchecked. No measured shift was compared for Ba. No measured shift was compared for Nb.", "limits": "There is no silicon channel, gate metal or fixed charge, and the layer was put at the interface by hand. The potentials have no explicit long-range electrostatics. PET-MAD's energies favour large dipoles more than r²SCAN's do, so it probably exaggerates differences between layers. The slab's free faces can set its gap. The melt's height is fixed by an assumed volume for each oxide, which the added thickness mostly repeats.", "note": "This is one small glass. Its step scatters from glass to glass by 0.6 to 1.2 V, depending on the layer, so only the mean of many is a prediction. A state's shares are as the DFT code divides it among the atoms, and another division would give other shares.", "zero_of_the_shifts": "The blank only adds HfO₂ to HfO₂, which should shift nothing, yet its vacuum step lies 0.26 ± 0.05 V from that of the stack with no layer, for an unknown cause. So the zero of these shifts is unsure by about that much, and those from the blank were mostly more negative than the measured ones.", "threshold_shift_of_all_cells_V": {"mean": -0.804, "standard_error": 0.074, "cells": 128, "mean_from_the_stack_with_no_layer": -0.539}, "r2SCAN": {"vacuum_step_hafnia_less_silica_eV": -1.681, "slab_gap_eV": 3.246, "highest_filled_state_shares": {"O": 0.94, "Si": 0.03, "Hf": 0.0, "Nb": 0.0, "Ba": 0.02}, "lowest_empty_state_shares": {"O": 0.3, "Si": 0.03, "Hf": 0.01, "Nb": 0.66, "Ba": 0.01}, "threshold_shift_V": 0.0, "largest_force_left_eV_per_angstrom": 0.104, "dopants": {"Ba": {"effective_coordination_number": 4.47, "oxygen_bond_angstrom": 2.644, "share_of_its_oxygens_on_Si": 0.5, "share_of_its_oxygens_on_Hf": 0.33}, "Nb": {"effective_coordination_number": 4.63, "oxygen_bond_angstrom": 1.927, "share_of_its_oxygens_on_Si": 0.42, "share_of_its_oxygens_on_Hf": 0.37}}, "Si_O_Si_bridges": 42, "oxygens_on_one_Si": 12, "O_O_bonds": 0}, "structure_from_the_learned_potentials": {"cell_angstrom": [10.5, 10.5, 30.0], "elements": "O O Si O O Si O Si Si O O O Si O O O O O O O O O O Si O O O O O Si Si O Si Si O O O O Si O O O O Si Si O Si Si Si O O Si Si O Si O O O Si O O O Si O Si O O Si O O O Si O O Hf O O O Hf O Hf O O O O O O Hf O O Hf O O O O O Hf O Hf O Hf O Hf O Hf Hf O Hf Hf Hf O Hf O O Hf O O Hf O Hf O Hf O O O O O O O O Hf Hf O Hf O O O O Hf O Hf O O O O O O O O O O Nb O O Nb Ba Nb Ba O O O Nb O Ba O Ba", "tags": "1011100100000111101111000110011001011110001000101000001011010010000110101212212112111221121111211222112222122221212121221122122111121112222112121111111111111111111111", "positions_angstrom": [[6.717, 6.645, 11.065], [4.267, 9.809, 8.87], [1.192, 1.619, 13.709], [9.991, 4.498, 13.656], [0.387, 2.293, 12.432], [1.011, 0.326, 6.823], [6.202, 9.382, 6.95], [6.511, 0.706, 12.761], [4.406, 6.244, 7.292], [1.91, 1.123, 5.722], [3.037, 5.492, 7.682], [6.726, 3.792, 5.262], [10.164, 8.204, 6.71], [1.266, 6.656, 9.877], [7.853, 0.215, 13.601], [10.43, 9.31, 12.371], [8.646, 3.473, 11.584], [7.624, 4.59, 7.68], [1.925, 9.654, 10.512], [5.627, 1.87, 13.43], [2.422, 2.508, 14.201], [3.132, 1.367, 9.994], [8.337, 10.475, 7.94], [10.288, 6.881, 9.252], [7.386, 8.302, 8.989], [2.149, 4.117, 9.512], [7.98, 8.913, 11.586], [5.408, 3.419, 7.544], [9.9, 5.67, 8.246], [1.496, 9.554, 12.051], [5.455, 8.561, 13.637], [10.489, 1.35, 7.528], [3.357, 1.663, 6.248], [1.771, 5.304, 10.554], [8.288, 2.269, 6.609], [0.532, 4.675, 11.361], [2.99, 5.726, 11.588], [0.1, 1.228, 14.828], [7.713, 7.74, 10.492], [9.252, 4.658, 5.758], [2.946, 2.609, 7.529], [0.332, 9.541, 6.097], [1.927, 0.31, 13.0], [2.288, 4.052, 7.858], [7.985, 3.82, 6.29], [8.599, 2.178, 9.244], [7.708, 2.605, 10.519], [4.647, 9.438, 7.329], [2.824, 10.455, 9.388], [0.233, 6.815, 6.075], [1.908, 10.267, 8.047], [6.268, 4.406, 8.533], [8.918, 1.454, 7.847], [4.84, 5.424, 5.926], [0.225, 5.86, 14.275], [10.433, 8.205, 8.324], [2.313, 8.269, 12.569], [6.539, 3.672, 9.983], [7.622, 9.087, 7.604], [9.197, 6.989, 10.399], [4.16, 0.255, 6.476], [5.475, 5.844, 8.5], [10.138, 3.689, 12.248], [4.175, 7.852, 7.082], [10.364, 5.351, 6.714], [8.543, 8.26, 6.551], [1.026, 4.237, 6.857], [2.915, 6.832, 12.844], [4.467, 7.2, 13.308], [4.233, 2.712, 5.332], [6.993, 1.381, 11.294], [5.255, 3.833, 5.947], [8.044, 7.752, 20.911], [6.624, 0.738, 24.677], [6.894, 2.502, 20.574], [6.628, 4.238, 24.687], [1.373, 0.736, 24.678], [8.034, 0.778, 20.794], [2.669, 9.479, 24.309], [0.416, 9.346, 19.022], [6.947, 5.989, 20.608], [9.395, 2.486, 22.918], [5.506, 0.773, 21.034], [5.55, 2.567, 19.035], [5.708, 9.714, 18.989], [9.066, 7.738, 24.73], [6.673, 5.985, 22.726], [4.276, 4.222, 19.419], [3.134, 4.61, 16.853], [6.669, 9.488, 22.72], [1.709, 5.989, 20.627], [0.279, 0.709, 20.981], [1.797, 6.105, 13.812], [0.53, 5.81, 18.84], [6.674, 2.495, 22.724], [8.489, 6.012, 19.095], [9.498, 4.199, 19.483], [1.421, 5.982, 22.726], [2.671, 2.482, 24.312], [6.625, 7.739, 24.679], [6.946, 9.547, 20.594], [8.036, 4.25, 20.893], [7.921, 9.485, 24.304], [4.141, 9.481, 22.918], [0.007, 0.736, 23.204], [7.922, 2.484, 24.308], [5.534, 7.801, 20.966], [7.922, 5.985, 24.311], [2.67, 5.98, 24.313], [0.006, 7.735, 23.205], [3.815, 7.732, 24.736], [4.254, 0.793, 19.348], [3.819, 4.231, 24.738], [7.14, 10.243, 16.398], [5.256, 7.733, 23.208], [0.259, 7.631, 21.029], [4.144, 5.983, 22.925], [9.496, 0.807, 19.298], [1.373, 7.732, 24.681], [0.01, 4.236, 23.208], [5.495, 4.189, 21.078], [1.728, 9.468, 20.574], [9.066, 0.733, 24.729], [9.393, 9.486, 22.912], [5.075, 7.86, 17.392], [3.814, 0.727, 24.731], [1.424, 2.492, 22.724], [6.957, 7.974, 13.903], [0.255, 4.315, 21.062], [2.796, 0.733, 20.813], [4.333, 7.711, 19.302], [5.26, 4.235, 23.212], [4.266, 0.488, 17.17], [1.685, 2.463, 20.579], [3.068, 6.022, 19.003], [4.146, 2.485, 22.924], [1.42, 9.483, 22.722], [9.069, 4.233, 24.732], [5.255, 0.733, 23.206], [8.408, 9.449, 19.111], [9.472, 7.79, 19.495], [1.377, 4.235, 24.686], [3.158, 9.468, 19.063], [9.394, 5.985, 22.922], [2.803, 4.253, 20.836], [7.854, 2.35, 15.487], [5.553, 9.836, 12.597], [9.622, 0.714, 17.263], [8.336, 2.567, 19.059], [2.797, 7.704, 20.832], [9.641, 6.976, 13.752], [1.819, 5.828, 17.198], [0.359, 5.626, 15.878], [2.25, 7.489, 16.77], [8.869, 8.803, 13.36], [7.192, 5.503, 13.048], [8.719, 0.824, 15.596], [1.41, 9.928, 16.57], [4.839, 9.223, 15.006], [5.563, 5.874, 19.174], [0.317, 2.567, 19.121], [5.48, 9.564, 16.789], [3.077, 2.5, 19.024], [3.749, 2.678, 11.746], [9.44, 9.377, 15.019], [4.5, 2.594, 15.686]]}, "structure_after_r2SCAN": {"cell_angstrom": [10.5, 10.5, 30.0], "elements": "O O Si O O Si O Si Si O O O Si O O O O O O O O O O Si O O O O O Si Si O Si Si O O O O Si O O O O Si Si O Si Si Si O O Si Si O Si O O O Si O O O Si O Si O O Si O O O Si O O Hf O O O Hf O Hf O O O O O O Hf O O Hf O O O O O Hf O Hf O Hf O Hf O Hf Hf O Hf Hf Hf O Hf O O Hf O O Hf O Hf O Hf O O O O O O O O Hf Hf O Hf O O O O Hf O Hf O O O O O O O O O O Nb O O Nb Ba Nb Ba O O O Nb O Ba O Ba", "tags": "1011100100000111101111000110011001011110001000101000001011010010000110101212212112111221121111211222112222122221212121221122122111121112222112121111111111111111111111", "positions_angstrom": [[6.729, 6.596, 11.052], [4.267, 9.809, 8.87], [1.185, 1.606, 13.571], [9.966, 4.387, 13.548], [0.523, 2.308, 12.218], [1.011, 0.326, 6.823], [6.202, 9.382, 6.95], [6.424, 0.58, 12.598], [4.406, 6.244, 7.292], [1.91, 1.123, 5.722], [3.037, 5.492, 7.682], [6.726, 3.792, 5.262], [10.164, 8.204, 6.71], [1.279, 6.659, 9.85], [7.782, 0.163, 13.45], [10.41, 9.224, 12.304], [8.593, 3.333, 11.594], [7.624, 4.59, 7.68], [1.968, 9.547, 10.501], [5.534, 1.726, 13.284], [2.408, 2.459, 14.134], [3.067, 1.332, 10.006], [8.337, 10.475, 7.94], [10.288, 6.881, 9.252], [7.386, 8.302, 8.989], [2.125, 4.085, 9.499], [7.95, 8.901, 11.541], [5.408, 3.419, 7.544], [9.9, 5.67, 8.246], [1.481, 9.469, 12.022], [5.416, 8.452, 13.5], [10.489, 1.35, 7.528], [3.357, 1.663, 6.248], [1.704, 5.276, 10.511], [8.288, 2.269, 6.609], [0.37, 4.71, 11.213], [2.913, 5.63, 11.573], [-0.045, 1.276, 14.568], [7.702, 7.705, 10.471], [9.252, 4.658, 5.758], [2.946, 2.609, 7.529], [0.332, 9.541, 6.097], [1.884, 0.234, 12.967], [2.288, 4.052, 7.858], [7.985, 3.82, 6.29], [8.599, 2.178, 9.244], [7.652, 2.543, 10.484], [4.647, 9.438, 7.329], [2.815, 10.415, 9.392], [0.233, 6.815, 6.075], [1.908, 10.267, 8.047], [6.268, 4.406, 8.533], [8.918, 1.454, 7.847], [4.84, 5.424, 5.926], [0.163, 5.745, 14.184], [10.433, 8.205, 8.324], [2.265, 8.184, 12.602], [6.519, 3.655, 9.977], [7.622, 9.087, 7.604], [9.2, 6.986, 10.398], [4.16, 0.255, 6.476], [5.475, 5.844, 8.5], [10.119, 3.623, 12.122], [4.175, 7.852, 7.082], [10.364, 5.351, 6.714], [8.543, 8.26, 6.551], [1.026, 4.237, 6.857], [2.866, 6.74, 12.819], [4.44, 7.064, 13.224], [4.233, 2.712, 5.332], [6.905, 1.283, 11.151], [5.255, 3.833, 5.947], [7.742, 7.838, 20.595], [6.295, 0.829, 24.373], [6.566, 2.604, 20.261], [6.298, 4.329, 24.383], [1.044, 0.827, 24.374], [7.722, 0.888, 20.509], [2.339, 9.57, 24.005], [0.145, 9.387, 18.722], [6.649, 6.064, 20.302], [9.065, 2.577, 22.614], [5.19, 0.883, 20.741], [5.247, 2.644, 18.68], [5.455, 9.854, 18.709], [8.736, 7.829, 24.426], [6.343, 6.076, 22.422], [3.938, 4.293, 19.044], [3.122, 4.603, 16.899], [6.34, 9.579, 22.416], [1.4, 6.085, 20.363], [-0.034, 0.788, 20.68], [1.754, 5.993, 13.789], [0.292, 5.883, 18.549], [6.344, 2.586, 22.42], [8.202, 6.098, 18.784], [9.201, 4.288, 19.172], [1.092, 6.073, 22.422], [2.342, 2.573, 24.007], [6.296, 7.83, 24.375], [6.668, 9.647, 20.312], [7.734, 4.334, 20.578], [7.591, 9.576, 24.0], [3.812, 9.572, 22.614], [-0.322, 0.827, 22.9], [7.592, 2.575, 24.004], [5.239, 7.9, 20.672], [7.592, 6.076, 24.007], [2.34, 6.071, 24.009], [-0.323, 7.826, 22.901], [3.485, 7.823, 24.432], [3.949, 0.864, 19.066], [3.49, 4.322, 24.434], [6.93, 10.412, 16.136], [4.926, 7.824, 22.904], [-0.061, 7.714, 20.731], [3.814, 6.074, 22.621], [9.188, 0.914, 19.016], [1.043, 7.823, 24.377], [-0.32, 4.326, 22.904], [5.183, 4.259, 20.759], [1.43, 9.537, 20.284], [8.736, 0.824, 24.425], [9.063, 9.577, 22.608], [4.913, 7.942, 17.18], [3.484, 0.818, 24.427], [1.094, 2.583, 22.42], [6.914, 7.885, 13.823], [-0.068, 4.414, 20.766], [2.49, 0.793, 20.534], [4.059, 7.791, 19.028], [4.931, 4.326, 22.908], [4.025, 0.536, 16.865], [1.382, 2.536, 20.289], [2.783, 6.166, 18.792], [3.816, 2.576, 22.62], [1.09, 9.574, 22.418], [8.739, 4.324, 24.428], [4.925, 0.824, 22.902], [8.126, 9.555, 18.828], [9.172, 7.883, 19.181], [1.047, 4.326, 24.382], [2.878, 9.536, 18.764], [9.064, 6.076, 22.618], [2.482, 4.33, 20.496], [7.756, 2.479, 15.204], [5.516, 9.687, 12.413], [9.419, 0.805, 17.003], [8.025, 2.655, 18.749], [2.498, 7.809, 20.589], [9.606, 6.889, 13.678], [1.69, 5.819, 17.018], [0.213, 5.462, 15.775], [2.079, 7.444, 16.466], [8.834, 8.721, 13.287], [7.188, 5.388, 13.032], [8.571, 0.917, 15.324], [1.245, 9.948, 16.334], [4.736, 9.169, 14.795], [5.273, 5.944, 18.878], [0.018, 2.661, 18.836], [5.302, 9.653, 16.565], [2.761, 2.529, 18.752], [3.73, 2.706, 11.677], [9.351, 9.374, 14.928], [4.621, 2.655, 15.557]]}, "run_times": ["melt and quench of 2 cells with the learned potential PET-MAD, 64 runs (166 atoms): 2,887 to 5,037 s each on 4 vCPUs (AMD EPYC, Intel Xeon).", "r²SCAN relaxation, 128 runs (166 atoms): 111 to 1,310 s each on 16 vCPUs (AMD EPYC, Intel Xeon).", "HSE06 single point, 4 runs (166 atoms): 377 to 458 s each on 16 vCPUs (AMD EPYC)."]}